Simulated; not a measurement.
{"formula": "C16H18N2Zn", "space_group": "P-1", "property": "electric field gradients and quadrupole couplings", "method": {"name": "r²SCAN+rVV10", "program": "dft", "known_error": "In our tests on 74 crystals, 83 quadrupole couplings of various elements lay typically 10% from the measured ones, and within 25% four times in five, though small ones can be far off."}, "notes": ["The gradients are for atoms at rest. Vzz is the tensor's principal value of largest size. A coupling is the size of eQVzz/h, for the isotope's tabulated quadrupole moment Q (Stone, IAEA, INDC(NDS)-0833, 2021). A site's number counts its element's sites in the structure's order.", "Our tests had no ²H, and no ¹⁴N in a molecule. Where water or a CH₃, NH₃ or NH₄ group turns, a measured coupling is an average, and can be far smaller."], "caution": "Some of these results are doubtful; see the notes after them.", "structure": {"cell": {"a": 7.476, "b": 9.837, "c": 10.647, "alpha": 67.44, "beta": 74.76, "gamma": 77.86}, "sites": [["N", "2i", 0.1503, 0.2311, 0.0186], ["N", "2i", 0.246, 0.4279, 0.7684], ["H", "2i", 0.0075, 0.074, 0.3624], ["H", "2i", 0.044, 0.0337, 0.1408], ["H", "2i", 0.1093, 0.304, 0.3567], ["H", "2i", 0.1408, 0.6966, 0.3868], ["H", "2i", 0.1204, 0.1457, 0.5916], ["H", "2i", 0.1437, 0.534, 0.3564], ["H", "2i", 0.2264, 0.4894, 0.1282], ["H", "2i", 0.2377, 0.8617, 0.9628], ["H", "2i", 0.2824, 0.4821, 0.5577], ["H", "2i", 0.351, 0.6203, 0.3007], ["H", "2i", 0.3625, 0.6145, 0.9362], ["H", "2i", 0.3543, 0.0528, 0.5398], ["H", "2i", 0.4187, 0.7754, 0.0685], ["H", "2i", 0.4234, 0.7141, 0.499], ["H", "2i", 0.4079, 0.9934, 0.3395], ["H", "2i", 0.4159, 0.8627, 0.2598], ["H", "2i", 0.4627, 0.7798, 0.6945], ["H", "2i", 0.5098, 0.9658, 0.8418], ["Zn", "2i", 0.1323, 0.2284, 0.8258], ["C", "2i", 0.0648, 0.1559, 0.2656], ["C", "2i", 0.0829, 0.1335, 0.1417], ["C", "2i", 0.1201, 0.2837, 0.2617], ["C", "2i", 0.1396, 0.7335, 0.1744], ["C", "2i", 0.1886, 0.3863, 0.1343], ["C", "2i", 0.2015, 0.357, 0.0139], ["C", "2i", 0.1987, 0.6415, 0.31], ["C", "2i", 0.2675, 0.4616, 0.8742], ["C", "2i", 0.2607, 0.1042, 0.6118], ["C", "2i", 0.2707, 0.792, 0.0636], ["C", "2i", 0.3013, 0.5168, 0.6381], ["C", "2i", 0.3135, 0.1143, 0.7187], ["C", "2i", 0.3468, 0.5877, 0.8504], ["C", "2i", 0.3795, 0.6449, 0.6061], ["C", "2i", 0.4024, 0.6805, 0.7149], ["C", "2i", 0.5091, 0.053, 0.7399]], "relaxed_in": "r²SCAN+rVV10", "starting_structure": "a measured one from the Crystallography Open Database"}, "values": {"sites": {"N1": {"Vzz_1e21_V_per_m2": -7.25, "asymmetry": 0.13, "Vzz_axis": "at 58° to its shortest bond (to C)", "isotope": "14N", "quadrupole_coupling_size_MHz": 3.58, "highest_NQR_line_MHz": 2.81}, "N2": {"Vzz_1e21_V_per_m2": -7.49, "asymmetry": 0.14, "Vzz_axis": "at 58° to its shortest bond (to C)", "isotope": "14N", "quadrupole_coupling_size_MHz": 3.7, "highest_NQR_line_MHz": 2.91}, "H1": {"Vzz_1e21_V_per_m2": 2.92, "asymmetry": 0.06, "isotope": "2H", "quadrupole_coupling_size_MHz": 0.202, "highest_NQR_line_MHz": 0.154}, "H2": {"Vzz_1e21_V_per_m2": 2.72, "asymmetry": 0.09, "isotope": "2H", "quadrupole_coupling_size_MHz": 0.188, "highest_NQR_line_MHz": 0.145}, "H3": {"Vzz_1e21_V_per_m2": 2.86, "asymmetry": 0.05, "isotope": "2H", "quadrupole_coupling_size_MHz": 0.198, "highest_NQR_line_MHz": 0.151}, "H4": {"Vzz_1e21_V_per_m2": 2.78, "asymmetry": 0.02, "isotope": "2H", "quadrupole_coupling_size_MHz": 0.192, "highest_NQR_line_MHz": 0.145}, "H5": {"Vzz_1e21_V_per_m2": 2.93, "asymmetry": 0.07, "isotope": "2H", "quadrupole_coupling_size_MHz": 0.202, "highest_NQR_line_MHz": 0.155}, "H6": {"Vzz_1e21_V_per_m2": 2.78, "asymmetry": 0.02, "isotope": "2H", "quadrupole_coupling_size_MHz": 0.192, "highest_NQR_line_MHz": 0.145}, "H7": {"Vzz_1e21_V_per_m2": 2.77, "asymmetry": 0.08, "isotope": "2H", "quadrupole_coupling_size_MHz": 0.191, "highest_NQR_line_MHz": 0.147}, "H8": {"Vzz_1e21_V_per_m2": 2.85, "asymmetry": 0.07, "isotope": "2H", "quadrupole_coupling_size_MHz": 0.197, "highest_NQR_line_MHz": 0.151}, "H9": {"Vzz_1e21_V_per_m2": 2.79, "asymmetry": 0.07, "isotope": "2H", "quadrupole_coupling_size_MHz": 0.193, "highest_NQR_line_MHz": 0.148}, "H10": {"Vzz_1e21_V_per_m2": 2.71, "asymmetry": 0.02, "isotope": "2H", "quadrupole_coupling_size_MHz": 0.187, "highest_NQR_line_MHz": 0.142}, "H11": {"Vzz_1e21_V_per_m2": 2.79, "asymmetry": 0.08, "isotope": "2H", "quadrupole_coupling_size_MHz": 0.193, "highest_NQR_line_MHz": 0.148}, "H12": {"Vzz_1e21_V_per_m2": 2.8, "asymmetry": 0.07, "isotope": "2H", "quadrupole_coupling_size_MHz": 0.193, "highest_NQR_line_MHz": 0.148}, "H13": {"Vzz_1e21_V_per_m2": 2.79, "asymmetry": 0.07, "isotope": "2H", "quadrupole_coupling_size_MHz": 0.192, "highest_NQR_line_MHz": 0.148}, "H14": {"Vzz_1e21_V_per_m2": 2.84, "asymmetry": 0.06, "isotope": "2H", "quadrupole_coupling_size_MHz": 0.196, "highest_NQR_line_MHz": 0.15}, "H15": {"Vzz_1e21_V_per_m2": 2.72, "asymmetry": 0.02, "isotope": "2H", "quadrupole_coupling_size_MHz": 0.188, "highest_NQR_line_MHz": 0.142}, "H16": {"Vzz_1e21_V_per_m2": 2.77, "asymmetry": 0.02, "isotope": "2H", "quadrupole_coupling_size_MHz": 0.192, "highest_NQR_line_MHz": 0.145}, "H17": {"Vzz_1e21_V_per_m2": 2.84, "asymmetry": 0.05, "isotope": "2H", "quadrupole_coupling_size_MHz": 0.196, "highest_NQR_line_MHz": 0.149}, "H18": {"Vzz_1e21_V_per_m2": 2.78, "asymmetry": 0.03, "isotope": "2H", "quadrupole_coupling_size_MHz": 0.192, "highest_NQR_line_MHz": 0.146}, "Zn": {"Vzz_1e21_V_per_m2": -14.5, "asymmetry": 0.91, "isotope": "67Zn", "quadrupole_coupling_size_MHz": 42.9, "highest_NQR_line_MHz": 11.5}, "C1": {"Vzz_1e21_V_per_m2": 3.03, "asymmetry": 0.1}, "C2": {"Vzz_1e21_V_per_m2": 3.25, "asymmetry": 0.83}, "C3": {"Vzz_1e21_V_per_m2": 3.65, "asymmetry": 0.1}, "C4": {"Vzz_1e21_V_per_m2": 4.51, "asymmetry": 0.72}, "C5": {"Vzz_1e21_V_per_m2": 3.08, "asymmetry": 0.15}, "C6": {"Vzz_1e21_V_per_m2": 2.28, "asymmetry": 0.87}, "C7": {"Vzz_1e21_V_per_m2": -0.32, "asymmetry": 0.23}, "C8": {"Vzz_1e21_V_per_m2": 2.43, "asymmetry": 0.79}, "C9": {"Vzz_1e21_V_per_m2": -1.76, "asymmetry": 0.89}, "C10": {"Vzz_1e21_V_per_m2": 1.85, "asymmetry": 0.99}, "C11": {"Vzz_1e21_V_per_m2": 2.98, "asymmetry": 0.78}, "C12": {"Vzz_1e21_V_per_m2": 4.78, "asymmetry": 0.59}, "C13": {"Vzz_1e21_V_per_m2": 3.12, "asymmetry": 0.16}, "C14": {"Vzz_1e21_V_per_m2": 3.14, "asymmetry": 0.03}, "C15": {"Vzz_1e21_V_per_m2": 3.88, "asymmetry": 0.02}, "C16": {"Vzz_1e21_V_per_m2": 0.44, "asymmetry": 0.62}}}, "ground_state": {"method": "r²SCAN+rVV10", "program": "dft", "energy_above_hull_meV_per_atom": 215, "magnetic_order": "none"}, "notes_on_the_results": {"notes": ["By Löwdin's projections, N1's p orbital along the axis of Vzz holds 1.59 electrons, and the two across it 1.19 each on average; N2's p orbital along the axis of Vzz holds 1.60 electrons, and the two across it 1.19 each on average. These counts move charge from anions to cations, so they compare only between sites with like neighbours, and to about 0.03 electron. In our tests such counts followed large changes of a gradient, but not always those of about 10%.", "Where the asymmetry is near 1, Vzz's sign and axis say little.", "The remaining notes are on the crystal's structure and ground state.", "Its volume ends 7% smaller than in the measured structure from which it began. The calculation leaves out thermal and zero-point expansion.", "In our tests on crystals of molecules, so narrow a gap in r²SCAN+rVV10 was typically 25 to 40% narrower than HSE06's, which may itself be too narrow."]}, "run_times": {"this_property": ["r²SCAN+rVV10 single point with electric field gradients (74 atoms, 64 k-points): 34 s on 16 vCPUs (AMD EPYC).", "r²SCAN+rVV10 single point (74 atoms, 64 k-points): 49 s on 16 vCPUs (AMD EPYC).", "Together these used 22 vCPU-minutes."]}}